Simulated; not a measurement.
{"fragment": "MoCl3", "formula": "MoCl3", "face": "Mo₅Si₃(110)", "about": "Part of a network of reactions for the thermal atomic layer deposition of Mo5Si3 on itself. The slab was cut from the crystal at rev-vdW-DF2's lattice (a = 9.661, c = 4.905 Å), and is 6.8 Å thick, with its lowest 39% of atoms held and Si outermost. In rev-vdW-DF2 it had the lowest surface energy of 18 endings of 3 low-index faces that aren't polar, each in its smallest cell, at chemical potentials midway between those of the film's equilibria with its two neighbouring solids. In rev-vdW-DF2's tests of this slab with Cl, CO and an adatom, a finer k-mesh than the energies' moved an energy of adsorption by up to 0.01 eV (0.7%), a wider cell (where the site was the same) by 0.010 eV (0.5%), and more held layers by 0.11 eV (5.8%), where the percentages are of those energies' mean size.", "method": "Plane-wave PAW DFT. rev-vdW-DF2 made the structures and vibrations, from starts that learned potentials proposed, and r²SCAN+rVV10, optB88-vdW and RPBE are single points on those structures. optB88-vdW is close kin to rev-vdW-DF2, so their agreement shows little, and RPBE has no dispersion, so it binds large fragments too weakly. A star marks what is adsorbed. Each fragment is alone in its cell on a clean face, where a film that grows is crowded and rough. Energies are electronic, with no zero-point energy unless they say so. The slab is Mo30Si24, with its lowest 21 atoms held, in a cell of 1.01 nm² by 22.5 Å, with a dipole correction. Its k-mesh is 2×2 shifted for structures and 3×3 for energies, which are extrapolated from a Gaussian smearing of 0.2 eV. Each energy had a search for lower electronic states. rev-vdW-DF2's also tested for a magnet, and the other methods have spin only where it found one. Free molecules and solids were relaxed in rev-vdW-DF2 too, in cells and meshes of their own, and each method has one cutoff for them and the slab. Atoms count as bonded within 1.22 times the sum of their covalent radii plus 0.1 Å, and hollows of different stacking aren't told apart. Wavenumbers are with the slab held still, so by the reduced mass the stretch of a bond to one of its atoms is too low, by up to about half where that atom is much the lighter.", "search": "The learned potential PET-MAD relaxed 112 starts, which were made by docking it at random sites. It then tried 64 changes to the lowest. Another learned potential relaxed 144 more starts. DFT relaxed 2 of the proposed structures.", "known_errors": ["Against 9 binding energies of H, O and small molecules on Ru, Rh and Ir, derived from measurements, the mean absolute error was 0.33 eV (29% of the mean size) in rev-vdW-DF2, 0.49 (43%) in r²SCAN+rVV10, 0.33 (29%) in optB88-vdW and 0.29 (25%) in RPBE. In rev-vdW-DF2, all of them were too strong. RPBE's error is mostly that of NH₃ and two alkanes, which it binds too weakly or not at all. In rev-vdW-DF2, 7 differences between them of over 0.2 eV (0.61 on average) were 25% off, and 100% had the right sign. So rev-vdW-DF2 missed our pass mark (0.2 eV and 25%, with differences under 50% off and 85% right in sign). Trends between faces are barely tested. No measured case had a halogen, a precursor or a large ligand, or was on Mo or a compound.", "In all 26 whole reactions that were checked against tabulated enthalpies (of metal halides, carbonyls and RuO₄), all four methods put the way from the gaseous precursor to the film too far uphill, by a mean 1.6 to 1.9 eV a molecule (47% to 57% of the mean size). Their spread doesn't show this error, and how it's shared among the steps is unknown.", "A random 75 early fragments were searched again, about three times as hard and from another seed. In rev-vdW-DF2 that found a state over 0.1 eV lower (3% of a mean formation energy) in 6 of them, by at most 0.8 eV. The larger ones among them had had about 50 to 65 starts on PET-MAD, where later ones have 112."], "first_starts_that_became_something_else_on_PET-MAD": {"MoCl2* + Cl*": 11, "MoCl* + 2 Cl*": 1}, "adsorption_energy_eV": {"reaction": "MoCl3(g) → MoCl3*", "unpaired_electrons_in_the_gas": 3, "rev-vdW-DF2": -4.93, "r²SCAN+rVV10": -4.78, "optB88-vdW": -4.79, "RPBE": -3.22, "range": "1.71 eV, 39% of their mean size (0.15 eV without RPBE)", "signs": "agree"}, "formation_energy_eV": {"reaction": "Mo(solid) + 3 HCl(g) → MoCl3* + 1.5 H2(g)", "rev-vdW-DF2": -3.84, "r²SCAN+rVV10": -4.09, "optB88-vdW": -4.0, "RPBE": -2.65, "range": "1.44 eV, 40% of their mean size (0.25 eV without RPBE)", "signs": "agree"}, "desorption": {"about": "Whole, by detailed balance with an ideal gas, assuming that every collision sticks with no barrier, on 15 sites a nm². It may react sooner. The adsorbate's atoms vibrate harmonically on a rigid slab, with imaginary modes and those under 50 cm⁻¹ raised to that, which understates the entropy of what is loosely bound.", "°C": [200, 300, 400], "rev-vdW-DF2_zero_point_change_on_adsorbing_eV": 0.04, "free_energy_of_adsorption_at_10_Pa_eV": {"rev-vdW-DF2": [-3.44, -3.15, -2.86], "r²SCAN+rVV10": [-3.3, -3.0, -2.71], "optB88-vdW": [-3.3, -3.01, -2.72], "RPBE": [-1.74, -1.44, -1.15]}, "log10_rate_constant_per_s": {"rev-vdW-DF2": [-32.9, -24.0, -17.7], "r²SCAN+rVV10": [-31.4, -22.7, -16.6], "optB88-vdW": [-31.4, -22.7, -16.7], "RPBE": [-14.8, -9.0, -4.9], "range": [18.1, 15.0, 12.8], "range_without_RPBE": [1.5, 1.3, 1.1]}}, "in_rev-vdW-DF2": {"bonded": "Mo to 3 Mo and 3 Si; Cl to 2 Mo (×2)", "bonds_to_the_slab_Å": {"Mo1–Si(s)": [2.43, 2.43, 2.45], "Mo1–Mo(s)": [2.94, 2.94, 2.96], "Cl3–Mo(s)": [2.47, 2.52], "Cl4–Mo(s)": [2.47, 2.52]}, "own_bonds_Å": {"Mo1–Cl2": 2.31, "Mo1–Cl3": 2.85, "Mo1–Cl4": 2.85}, "bader_charge_e": -0.95, "bader_charges_e": {"Mo1": 0.64, "Cl2": -0.53, "Cl3": -0.53, "Cl4": -0.53}, "work_function_eV": {"clean": 4.92, "with_it": 5.47}, "d_band_centre_of_the_bonded_atoms_when_clean_eV": -0.34, "largest_move_of_a_slab_atom_Å": 0.18, "wavenumbers_cm-1": "65 74 105 108 133 156 170 173 212 263 263 363", "poses_and_their_eV_above_it_on_the_structures_mesh": [["Mo to 3 Mo and 3 Si; Cl to 2 Mo (×2)", 0.0], ["Mo to 3 Mo and 3 Si; Cl to 1 Si; Cl to 2 Mo (×2)", 0.43]], "structure_Å": "Mo1 0.00 0.00 0.79; Cl2 0.17 0.18 3.10; Cl3 -2.79 0.42 1.22; Cl4 0.62 -2.75 1.22; Mo(s) 0.61 0.66 -2.03; Si(s) -1.08 -1.16 -1.07; Mo(s) 1.61 -1.83 -0.85; Mo(s) -1.95 1.47 -0.85; Si(s) 2.24 0.62 0.08; Si(s) 0.45 2.28 0.08; Mo(s) -3.79 -0.46 -0.93; Mo(s) -0.17 -3.82 -0.93"}, "run_times": ["a search for a fragment's poses with the learned potential PET-MAD (58 atoms): 299 s on 16 vCPUs (AMD EPYC).", "relaxations with a learned potential, and not DFT (58 atoms): 16 s on one shared H100.", "rev-vdW-DF2 relaxation of a slab, 3 runs (54 to 58 atoms): 20 to 64 s each on 16 vCPUs (AMD EPYC, Intel Xeon).", "rev-vdW-DF2 single point on a slab, with a search for lower electronic states, 3 runs (54 to 58 atoms): 14 to 130 s each on 16 vCPUs (AMD EPYC, Intel Xeon).", "r²SCAN+rVV10 single point on a slab, with a search for lower electronic states, 2 runs (54 to 58 atoms): 105 to 125 s each on 16 vCPUs (Intel Xeon).", "optB88-vdW single point on a slab, with a search for lower electronic states, 2 runs (54 to 58 atoms): 19 to 27 s each on 16 vCPUs (AMD EPYC).", "RPBE single point on a slab, with a search for lower electronic states, 2 runs (54 to 58 atoms): 16 to 40 s each on 16 vCPUs (AMD EPYC, Intel Xeon).", "rev-vdW-DF2 force constants of an adsorbate by finite differences in the DFT code (58 atoms): 335 s on 16 vCPUs (Intel Xeon)."]}